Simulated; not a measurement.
{"formula": "P2TeO7", "space_group": "P-1", "property": "relaxed structure and formation energy", "method": {"name": "r²SCAN", "program": "dft", "known_error": "On layered and molecular crystals in our tests, it missed measured formation enthalpies by 0.09 eV per atom on average, and without dispersion forces made volumes 4% too large. Its competing phases and elements may have used any of our builds. Put on one zero, their energies agreed within 0.13 meV per atom in nine of ten, but about one magnetic run in fifty ended in another state."}, "notes": ["DFT took every step of the relaxation. No distortion of lower symmetry was looked for, except any that an order of spins or orbitals brings, so the crystal may be unstable against one.", "The values with spin–orbit coupling rest on a further run, with no atom moved. All the others leave it out.", "The hull is built from a list of measured and predicted phases of these elements, in the same method. Most of those were relaxed by a learned potential and then loosely by DFT, which in a few left the potential's cell as it was.", "A label such as P1 counts that element's sites, in the structure's order.", "The gap in r²SCAN is typically 20 to 30% too narrow, by our tests.", "With spin–orbit coupling a gap in r²SCAN is usually too narrow, so it needn't be nearer the real one than the gap without."], "caution": "Some of these results are doubtful; see the notes after them.", "values": {"formation_energy_eV_per_atom": -1.909, "energy_above_hull_meV_per_atom": 0, "cohesive_energy_eV_per_atom": 4.8, "band_gap_eV": 4.56, "gap_is_direct": false, "least_direct_gap_eV": 4.71, "density_g_per_cm3": 3.69, "volume_Å3_per_atom": 13.57, "magnetic_order": "none", "formation_energy_with_spin_orbit_eV_per_atom": -1.902, "band_gap_with_spin_orbit_eV": 4.43, "least_direct_gap_with_spin_orbit_eV": 4.59, "dimensions_of_bonding": 2, "is_polar": false, "nearest_neighbours_Å": {"P–O": 1.48, "Te–O": 1.97}, "neighbours": {"P1 and P2": "4 O at 1.48 to 1.62 Å", "Te": "5 O at 1.97 to 2.21 Å", "O1": "1 P at 1.48 Å", "O2, O3, O6 and O7": "1 P at 1.51 to 1.54 Å and 1 Te at 1.99 to 2.21 Å (P–O–Te 130 to 146°)", "O4": "2 P at 1.58 and 1.62 Å (128° apart)", "O5": "1 P at 1.55 Å and 1 Te at 1.97 Å (P–O–Te 136°)"}, "lowest_mixture_of_other_formulas": [{"formula": "P2Te2O9", "space_group": "Cc", "share_of_atoms": 0.65, "formation_energy_eV_per_atom": -1.753, "structure_is_from": "the Materials Project"}, {"formula": "P2O5", "space_group": "Pnma", "share_of_atoms": 0.35, "formation_energy_eV_per_atom": -2.118, "structure_is_from": "the Materials Project"}], "energy_above_that_mixture_meV_per_atom": -29}, "measured": ["Measured on TeP2O7 (phase not stated): formation enthalpy -1925.9 kJ/mol (298 K).", "Measured on TeP2O7 (phase not stated): formation enthalpy -1925.9 kJ/mol, or -1.9961 eV/atom (298 K)."], "structure": {"cell": {"a": 4.981, "b": 6.706, "c": 8.3, "alpha": 79.11, "beta": 90.04, "gamma": 94.66}, "sites": [["P", "2i", 0.2577, 0.1721, 0.1196], ["P", "2i", 0.1944, 0.4915, 0.2999], ["Te", "2i", 0.2673, 0.1612, 0.7282], ["O", "2i", 0.0906, 0.3243, 0.4332], ["O", "2i", 0.04, 0.8917, 0.8764], ["O", "2i", -0.0105, 0.6368, 0.2163], ["O", "2i", 0.2996, 0.3997, 0.147], ["O", "2i", 0.3922, 0.1876, 0.9486], ["O", "2i", 0.412, 1.038, 0.2496], ["O", "2i", 0.4466, 0.6158, 0.3477]], "relaxed_in": "r²SCAN", "before_relaxation": {"source": "a guess, made by putting other elements into another crystal's structure, and relaxing or resizing it with learned potentials", "space_group": "P-1", "cell": {"a": 5.165, "b": 6.953, "c": 8.276, "alpha": 68.21, "beta": 83, "gamma": 87.61}, "sites": [["P", "2i", 0.2152, 0.1202, 0.1553], ["P", "2i", 0.2176, 0.448, 0.2924], ["Te", "2i", 0.2582, 0.2237, 0.7132], ["O", "2i", 0.0644, 0.308, 0.4605], ["O", "2i", 0.0716, 0.9543, 0.7878], ["O", "2i", 0.0791, 0.6598, 0.2087], ["O", "2i", 0.2016, 0.3522, 0.1445], ["O", "2i", 0.3052, 0.1358, 0.9683], ["O", "2i", 0.3984, 0.9964, 0.2819], ["O", "2i", 0.4985, 0.4777, 0.307]]}}, "notes_on_the_results": {"notes": ["The crystal's relaxation moved far from the starting structure.", "Through its 4 O, P1 shares corners with 1 P (P–O–P 128°) and 3 Te. Through its 4 O, P2 shares corners with 1 P (P–O–P 128°) and 2 Te. Through its 5 O, Te shares corners with 5 P.", "The strongest bonds, judged by their lengths, form layers, and the shortest contact between those is Te–O at 2.67 Å.", "Started from a learned potential's guess instead, DFT relaxes the crystal into another form, which isn't clearly lower.", "The formation energy is relative to black P (measured enthalpies usually start from red P or else from white P, which lies higher), trigonal Te and O₂ molecules.", "Another structure of this formula, one from our own calculations in space group P-1 too, lies 5 meV per atom above the crystal, which counts as a tie, and its volume is about 4% smaller.", "No moments survive from a start with parallel spins.", "The band gap is indirect, from the zone-boundary point k = (0, 0, 0.5) to the zone-boundary point k = (0, 0.5, 0.5). The least direct gap lies at the zone-boundary point k = (0, 0.5, 0.5). Here k is in the reciprocal axes of the conventional cell."]}, "run_times": {"relaxation_and_ground_state": ["The learned potential PET-MAD, first guess at the structure, which DFT may not use (20 atoms): 18 s on 4 vCPUs (AMD EPYC).", "r²SCAN single point, 3 runs (20 atoms): from 8 s (36 k-points, spin-polarised) to 19 s (160 k-points) on 16 vCPUs, summing to 41 s.", "r²SCAN single point (20 atoms, 24 k-points): 13 s on 4 vCPUs (AMD EPYC).", "r²SCAN relaxation, 5 runs (20 atoms): from 10 s (24 k-points, 7 steps) to 23 s (24 k-points, 19 steps) on 16 vCPUs (AMD EPYC), summing to 82 s.", "r²SCAN single point with band energies, 2 runs (20 atoms, 36 k-points): 8 s (bands at 45 k-points) and 14 s (bands at 146 k-points) on 16 vCPUs (AMD EPYC).", "r²SCAN single point with band energies (20 atoms, 36 k-points, bands at 15 k-points): 16 s on 4 vCPUs (AMD EPYC).", "r²SCAN+SOC single point with band energies, 2 runs (20 atoms, 24 k-points): 13 s (bands at 13 k-points) and 18 s (with a search for the band edges over many further k-points) on 16 vCPUs (AMD EPYC).", "Together these used 50 vCPU-minutes."]}}